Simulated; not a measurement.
{"material": "bilayer TaPd₂Te₂", "family": "van der Waals bilayers", "design": {"layer": "TaPd2Te2"}, "joint": "bilayer TaPd₂Te₂", "method": "Two layers in vacuum, at 0 K, with their atoms and lattice relaxed in r²SCAN+rVV10 (PAW, 500 eV, and 700 eV for the lattice). They are also pressed up to 1.2 Å closer and relaxed again, and the lower minimum is kept. Stiffnesses are those between the layers' centres of mass, with each plane of atoms free to move as a whole, and that for shear is the mean of two directions. The parted layers keep the joint's lattice. Where a crystal has two unlike gaps that alternate, only one is calculated. Band gaps are found on a k-mesh, where any spin–orbit shift is r²SCAN's, and any shift to HSE06 is interpolated from a mesh that may be coarser. Energies and forces have no spin–orbit coupling or dipole correction. No other stacking, magnetic order or charge-density wave is sought.", "check_against_measurements": {"summary": "Against the shear modes of few-layer graphene, hBN and 18 stacks of chalcogenides, measured by Raman scattering or pump and probe, the mean shear stiffness was 38% off in a change between two of them, and it met the check's bar only without Bi₂Te₃ (Zhao et al., 2014), which had been set aside beforehand. It was too low in every case, and by 26 to 62% in the tellurides, among them MnBi₂Te₄ (Bartram et al., 2022), the only magnet or ternary, and one crystal's softer direction was threefold off (Froehlicher et al., 2017). Against breathing modes the normal stiffness was too low in 17 of 20 crystals, and most of its error is from Bi₂Te₃ and MnBi₂Te₄, whose measurements others contradict. The gap was 0.15 Å wider on average than 26 bulk crystals' (Crystallography Open Database), or 0.08 Å without the four whose outermost atoms are pnictogens. The work of separation missed its bar, and at 0.19 J/m² off in a change did no better than predicting none.", "properties": {"shear stiffness": {"bar": "met", "least_change_taken_as_resolved": "40%"}, "normal stiffness": {"bar": "missed, with an error in a change of 76% on all 20 crystals, against a bar of 28%, and 104% for predicting no change", "least_change_taken_as_resolved": "80%"}, "gap between the layers": {"bar": "missed, with an error in a change of 0.33 Å, against a bar of 0.15, and 0.64 for predicting no change", "least_change_taken_as_resolved": "0.35 Å"}}, "failed": {"work of separation": "an error in a change of 0.19 J/m², against a bar of 0.10 and 0.19 for predicting no change"}}, "start": "The layers began as they lie in a library's structure of the crystal, which a learned potential had relaxed. The library doesn't list that structure as measured. Their gap began at 3.96 Å. Once relaxed, they were pressed 1.2 Å closer and relaxed again, which led to the same energy, within 0.002 J/m².", "spins": "The calculation has no spin polarisation.", "k_mesh": [16, 8], "values": {"normal_stiffness_GPa_per_nm": 46.6, "breathing_mode_per_cm": 17.3, "breathing_mode_share_of_rigid_motion": 1.0, "shear_stiffness_GPa_per_nm": 14.3, "shear_modes_per_cm": [7.9, 11.0], "gap_between_outermost_nuclei_angstrom": 3.3, "nearest_atoms": "Te–Te", "nearest_distance_angstrom": 3.99, "work_of_separation_J_per_m2": 0.369, "rigid_pull_angstrom_and_J_per_m2": [[-0.3635, 0.0441], [-0.1835, 0.0098], [-0.0035, 0.0], [0.1765, 0.0069], [0.3565, 0.0243], [0.5365, 0.0479], [0.7165, 0.0743], [0.8965, 0.1014], [1.0765, 0.1276]], "one_layer_as_it_lies_in_the_joint": {"method": "r²SCAN+rVV10 without spin–orbit coupling", "band_gap_eV": 0}, "bilayer": {"method": "r²SCAN+rVV10 without spin–orbit coupling", "band_gap_eV": 0}}, "structure_before_relaxing": {"lattice_angstrom": [[3.5478, 0.0, 0.0], [0.0, 7.293, 0.0], [0.0, 0.0, 29.16]], "symbols": ["Pd", "Ta", "Pd", "Te", "Ta", "Pd", "Te", "Pd", "Te", "Te", "Pd", "Te", "Ta", "Pd", "Te", "Ta", "Pd", "Pd", "Te", "Te"], "positions_angstrom": [[0.887, 1.577, 11.098], [2.661, 2.983, 9.393], [0.887, 0.742, 8.61], [0.887, 6.629, 12.579], [2.661, 6.629, 10.317], [0.887, 4.388, 11.1], [2.661, 2.98, 12.602], [0.887, 5.223, 8.612], [0.887, 2.982, 7.13], [2.661, 6.627, 7.108], [2.661, 5.716, 18.062], [2.661, 0.664, 16.581], [0.887, 0.664, 18.843], [2.661, 2.905, 18.06], [0.887, 4.313, 16.558], [0.887, 4.31, 19.767], [2.661, 6.551, 20.55], [2.661, 2.07, 20.548], [0.887, 0.666, 22.052], [2.661, 4.311, 22.03]], "layer": [0, 0, 0, 0, 0, 0, 0, 0, 0, 0, 1, 1, 1, 1, 1, 1, 1, 1, 1, 1]}, "structure": {"lattice_angstrom": [[3.4091, 0.0, 0.0], [0.0, 7.2429, 0.0], [0.0, 0.0, 29.16]], "symbols": ["Pd", "Ta", "Pd", "Te", "Ta", "Pd", "Te", "Pd", "Te", "Te", "Pd", "Te", "Ta", "Pd", "Te", "Ta", "Pd", "Pd", "Te", "Te"], "positions_angstrom": [[0.852, 1.506, 11.341], [2.557, 2.894, 9.612], [0.852, 0.664, 8.829], [0.852, 6.515, 12.815], [2.557, 6.514, 10.545], [0.852, 4.284, 11.338], [2.557, 2.895, 12.932], [0.852, 5.125, 8.826], [0.852, 2.894, 7.343], [2.557, 6.517, 7.226], [2.557, 5.737, 17.822], [2.557, 0.727, 16.348], [0.852, 0.729, 18.619], [2.557, 2.959, 17.826], [0.852, 4.347, 16.232], [0.852, 4.349, 19.552], [2.557, 6.579, 20.334], [2.557, 2.118, 20.337], [0.852, 0.726, 21.938], [2.557, 4.349, 21.821]], "layer": [0, 0, 0, 0, 0, 0, 0, 0, 0, 0, 1, 1, 1, 1, 1, 1, 1, 1, 1, 1]}, "run_times": ["r²SCAN+rVV10 relaxation of the lattice in the DFT code, 2 runs (20 atoms): 332 to 690 s each on 16 vCPUs (AMD EPYC).", "r²SCAN+rVV10 relaxation, 3 runs (10 to 20 atoms): 27 to 115 s each on 16 vCPUs (AMD EPYC).", "r²SCAN+rVV10 single points, 9 runs (20 atoms): 269 to 1,035 s each on 16 vCPUs (AMD EPYC, Intel Xeon).", "r²SCAN+rVV10 band edges, 2 runs (10 to 20 atoms): 33 to 54 s each on 16 vCPUs (AMD EPYC)."]}